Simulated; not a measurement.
{"material": "amorphous B₆₁C₃₃H₆ at 1.824 g/cm³", "family": "covalent amorphous films", "design": {"base": "B", "second": "H", "second_percent": 6, "third": "C", "third_percent": 33, "fourth": null, "fourth_percent": 0, "packing": 68}, "nominal_atomic_percent": {"B": 61.0, "C": 33.0, "H": 6.0}, "method": "One cell of this glass, which learned potentials quenched from the melt and DFT then relaxed. One cell's values scatter about the glass's. Springs hindered gas molecules from forming while it was hot, and where there is Si they also hinder any O from bonding to C or H. The density is an input. So fast a quench leaves far more dangling bonds than a real film has, and the composition may really crystallise or unmix. VASP then calculated the cells in r²SCAN+rVV10 at one k-point, without spin. A cell counts as relaxed if no force is over 0.15 eV/Å. A learned potential proposes how the ions follow a strain or a field, and directions in which it slides are pinned. That can leave one cell's modulus a fifth too high. The moduli are Voigt's averages, an upper bound. Neighbours are counted within 0.4 Å of the sum of their covalent radii but not across four-membered rings, and their means are over the atoms other than hydrogen. The mean bond length averages each kind of bond's median, and leaves out bonds to hydrogen. The formation energy is from the elements' crystals and molecules, whose runs had their own cutoff and k-meshes, with no correction. The electrons' responses are plain r²SCAN's. The spectrum is of independent electrons on a finer mesh, with the empty bands raised by HSE06's shift. The index is at 633 nm, from ε∞ in a finite field, with that spectrum's dispersion. A defect's absorption can pull a cell's index below √ε∞.", "check_against_measurements": {"summary": "Against measurements on deposited films, at their measured densities, this method's mean error, and its root-mean-square error in a change, were: Young's modulus 15% high and 31% (9 cases, and 4 with no value); index 31% high and 76% (10 cases, and 7 with no value); dielectric constant κ 4% low and 23% (13 cases, and 1 with no value). Over amorphous materials of all sorts, they were 1% high and 2% for 50 bond lengths, and 1% high and 13% for 53 coordination numbers. The index did no better than predicting no change. No formation energy or thermal conductivity was compared.", "properties": {"Young's modulus": {"bar": "missed, with an error in a change of 31%, against a bar of 22% and 143% for predicting no change", "least_change_taken_as_resolved": "37%"}, "dielectric constant κ": {"bar": "missed, with an error in a change of 23%, against a bar of 15% and 40% for predicting no change", "least_change_taken_as_resolved": "27%"}, "mean bond length": {"bar": "missed, with an error in a change of 2.7% among films, against a bar of 2% and 22% for predicting no change", "least_change_taken_as_resolved": "4%"}, "mean coordination number": {"bar": "missed, with an error in a change of 13% (15% among films), against a bar of 10% and 69% for predicting no change", "least_change_taken_as_resolved": "17%"}}, "failed": {"refractive index": "an error in a change of 76%, against a bar of 3.5% and 18% for predicting no change"}}, "atoms_in_the_cell": {"B": 63, "C": 34, "H": 7}, "density_g_per_cm3": 1.824, "youngs_modulus_gpa": 183.13, "mean_coordination": 4.155, "mean_bond_length_angstrom": 1.676, "formation_energy_ev_per_atom": 0.341, "pressure_gpa": -4.822, "bulk_modulus_gpa": 106.795, "shear_modulus_gpa": 75.412, "hse06_gap_between_levels_at_gamma_ev": 0.985, "failures": ["It gave no response to a field. Its ε∞ was very uneven or far too large, as a level in the gap can make it, and is left out."], "structure_from_the_learned_potential": {"cubic_cell_side_angstrom": 9.994, "positions_angstrom": {"B": [[1.713, 0.248, 4.912], [4.269, 2.979, 5.486], [6.311, 3.746, 6.933], [6.966, 6.488, 9.66], [2.646, 2.194, 3.445], [3.705, 6.797, 4.984], [8.924, 8.501, 0.031], [8.628, 0.488, 4.878], [6.513, 0.276, 2.525], [1.57, 1.655, 0.793], [5.845, 4.836, 1.795], [5.698, 6.86, 2.79], [0.375, 3.258, 2.907], [3.668, 5.495, 2.722], [8.953, 8.051, 8.274], [9.012, 2.736, 1.826], [7.478, 4.93, 9.049], [1.621, 6.932, 2.227], [5.418, 2.185, 3.795], [7.935, 6.496, 8.164], [7.25, 4.26, 2.718], [5.649, 8.044, 1.565], [6.25, 1.536, 8.496], [3.421, 8.597, 6.882], [6.464, 5.053, 0.313], [2.127, 9.426, 3.012], [2.482, 0.436, 9.805], [5.884, 8.166, 5.975], [5.943, 6.45, 1.026], [9.917, 0.441, 6.525], [7.021, 8.247, 2.822], [9.383, 5.102, 4.413], [9.539, 3.384, 0.228], [1.456, 4.161, 1.779], [8.547, 3.611, 8.683], [8.96, 0.132, 7.921], [7.125, 9.832, 5.14], [7.893, 2.106, 8.052], [0.105, 9.19, 8.922], [9.71, 1.561, 0.675], [7.329, 9.31, 7.896], [9.223, 5.48, 2.317], [0.337, 1.613, 2.333], [8.71, 7.83, 3.176], [9.344, 7.679, 1.334], [2.011, 4.496, 4.655], [7.407, 6.706, 3.826], [5.983, 1.064, 6.311], [9.336, 3.552, 7.14], [7.509, 7.979, 9.05], [4.217, 8.094, 2.895], [0.064, 0.707, 3.822], [7.658, 0.676, 8.917], [4.197, 0.477, 4.349], [9.011, 0.255, 9.858], [7.819, 4.694, 7.373], [9.328, 9.048, 4.158], [0.209, 3.075, 8.523], [9.828, 2.998, 5.572], [7.422, 9.416, 0.079], [7.53, 6.222, 6.525], [0.99, 8.48, 5.278], [8.637, 7.479, 4.953]], "C": [[2.302, 5.523, 1.874], [1.313, 9.65, 6.341], [4.411, 3.309, 3.439], [6.649, 1.798, 2.853], [7.095, 7.118, 5.421], [4.021, 0.505, 9.413], [2.772, 0.674, 3.821], [2.252, 6.07, 5.056], [6.676, 2.256, 7.124], [6.502, 9.278, 1.342], [4.942, 9.261, 3.743], [4.358, 6.597, 3.585], [9.842, 4.233, 1.603], [0.443, 3.954, 4.381], [9.698, 1.476, 5.286], [9.955, 6.9, 2.365], [0.744, 2.427, 9.696], [3.143, 3.346, 4.409], [7.546, 2.77, 2.481], [1.154, 6.881, 5.234], [6.362, 9.294, 3.86], [4.852, 1.554, 9.218], [0.866, 9.299, 3.92], [4.313, 7.841, 6.036], [9.723, 6.369, 5.307], [4.959, 1.551, 5.212], [4.64, 4.31, 2.548], [8.093, 5.297, 3.44], [6.463, 9.526, 6.568], [1.663, 9.489, 8.807], [2.652, 8.218, 2.202], [2.192, 9.291, 7.497], [1.776, 2.624, 2.193], [4.86, 4.064, 6.494]], "H": [[4.445, 9.529, 9.127], [2.775, 8.456, 1.131], [4.659, 5.082, 6.153], [4.457, 2.549, 9.46], [4.249, 3.969, 7.413], [9.685, 6.08, 6.369], [2.81, 5.666, 0.896]]}}, "structure_relaxed_by_dft": {"cubic_cell_side_angstrom": 9.994, "positions_angstrom": {"B": [[1.65, 0.273, 4.881], [4.283, 3.002, 5.429], [6.351, 3.774, 6.867], [6.909, 6.48, 9.623], [2.636, 2.178, 3.463], [3.701, 6.76, 4.987], [8.898, 8.506, 0.02], [8.638, 0.497, 4.873], [6.493, 0.265, 2.499], [1.594, 1.653, 0.826], [5.886, 4.751, 1.798], [5.68, 6.828, 2.791], [0.352, 3.247, 2.936], [3.653, 5.454, 2.696], [9.115, 7.831, 8.412], [8.996, 2.693, 1.858], [7.516, 4.995, 9.059], [1.62, 6.902, 2.21], [5.42, 2.165, 3.796], [8.092, 6.455, 8.198], [7.238, 4.24, 2.72], [5.623, 8.01, 1.578], [6.225, 1.64, 8.473], [3.451, 8.659, 6.87], [6.484, 5.054, 0.314], [2.134, 9.384, 3.045], [2.51, 0.482, 9.809], [5.854, 8.172, 5.972], [5.98, 6.422, 1.045], [9.968, 0.484, 6.577], [7.013, 8.263, 2.789], [9.376, 5.134, 4.426], [9.539, 3.361, 0.248], [1.437, 4.136, 1.798], [8.587, 3.683, 8.687], [8.934, 0.379, 7.982], [7.129, 9.884, 5.113], [7.956, 2.023, 7.937], [0.081, 9.241, 8.816], [9.704, 1.518, 0.703], [7.28, 9.311, 7.903], [9.224, 5.47, 2.308], [0.337, 1.595, 2.362], [8.676, 7.856, 3.15], [9.316, 7.719, 1.374], [2.007, 4.482, 4.697], [7.401, 6.721, 3.782], [5.977, 1.064, 6.311], [9.284, 3.532, 7.17], [7.532, 7.973, 8.979], [4.225, 8.039, 2.909], [0.107, 0.721, 3.851], [7.613, 0.708, 8.944], [4.175, 0.435, 4.425], [8.979, 0.246, 9.866], [7.836, 4.693, 7.379], [9.279, 9.086, 4.09], [0.178, 3.036, 8.576], [9.822, 2.99, 5.596], [7.374, 9.383, 0.046], [7.54, 6.285, 6.547], [1.032, 8.456, 5.267], [8.617, 7.508, 4.908]], "C": [[2.286, 5.487, 1.875], [1.301, 9.593, 6.343], [4.404, 3.272, 3.442], [6.636, 1.751, 2.842], [7.089, 7.137, 5.441], [4.054, 0.584, 9.442], [2.792, 0.646, 3.804], [2.263, 6.028, 5.104], [6.686, 2.283, 7.103], [6.485, 9.244, 1.34], [4.909, 9.188, 3.837], [4.347, 6.54, 3.595], [9.832, 4.22, 1.606], [0.41, 3.94, 4.406], [9.766, 1.463, 5.321], [9.966, 6.866, 2.328], [0.744, 2.377, 9.717], [3.095, 3.325, 4.419], [7.535, 2.745, 2.485], [1.187, 6.878, 5.228], [6.331, 9.282, 3.873], [4.839, 1.668, 9.201], [0.845, 9.262, 3.913], [4.298, 7.853, 6.011], [9.729, 6.414, 5.308], [4.963, 1.545, 5.218], [4.617, 4.286, 2.539], [8.095, 5.308, 3.423], [6.447, 9.531, 6.578], [1.671, 9.546, 8.787], [2.655, 8.168, 2.236], [2.221, 9.333, 7.499], [1.751, 2.607, 2.23], [4.908, 4.101, 6.407]], "H": [[4.522, 9.607, 9.206], [2.745, 8.478, 1.174], [4.718, 5.129, 6.081], [4.398, 2.657, 9.377], [4.311, 3.99, 7.337], [9.701, 6.169, 6.382], [2.703, 5.625, 0.849]]}}, "run_times": ["melt and quenches on learned NEPs in LAMMPS, and an anneal on PET-MAD-S 1.6, 6 runs (101 to 105 atoms): 2,741 to 2,940 s each on 4 vCPUs (Intel Xeon).", "r²SCAN+rVV10 relaxation in VASP, 6 runs (101 to 105 atoms): 524 to 1,590 s each on 16 vCPUs (AMD EPYC, Intel Xeon).", "r²SCAN response to a field in VASP, 4 runs (101 to 105 atoms): 650 to 1,827 s each on 16 vCPUs (AMD EPYC, Intel Xeon).", "r²SCAN response to a field in VASP (again, by damped steps, as the Born charges had missed their sum rule), with no result: 8,344 s on 16 vCPUs (AMD EPYC).", "r²SCAN+rVV10 force constants in VASP, 2 runs (104 to 105 atoms): 619 to 751 s each on 16 vCPUs (AMD EPYC).", "r²SCAN+rVV10 elastic constants in VASP, 5 runs (101 to 105 atoms): 831 to 1,391 s each on 16 vCPUs (AMD EPYC).", "HSE06 levels in VASP, 4 runs (101 to 105 atoms): 54 to 104 s each on 16 vCPUs (AMD EPYC, Intel Xeon).", "r²SCAN optical spectrum in VASP, 4 runs (101 to 105 atoms): 202 to 369 s each on 16 vCPUs (AMD EPYC, Intel Xeon).", "r²SCAN response to a field in VASP (again, by damped steps, as the Born charges had missed their sum rule) (101 atoms): 5,114 s on 16 vCPUs (AMD EPYC).", "r²SCAN+rVV10 force constants in VASP, with no result, 2 runs: 373 to 518 s each on 16 vCPUs (AMD EPYC).", "r²SCAN+rVV10 elastic constants in VASP, with no result: 250 s on 16 vCPUs (Intel Xeon)."]}